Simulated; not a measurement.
{"formula": "SrCuF4", "space_group": "I4/mcm", "property": "lattice thermal conductivity", "of": {"temperature_K": 300}, "method": {"name": "the phonons' Boltzmann equation with three-phonon, four-phonon and isotope scattering but none by spins, and wave-like tunnelling between branches, on forces from r²SCAN", "program": "The DFT code, phono3py 4.13 and FourPhonon 1.3, with our own scripts for the force constants", "known_error": "In our test of r²SCAN near 300 K on 44 crystals that are bonded in three dimensions, it lay typically 13% above single crystals' measured values and 50% above polycrystals', and one in ten was off by a factor of 2. None of those was a metal or a magnet, or held hydrogen."}, "notes": ["The conductivity is a mean over directions, for the perfect lattice as it is at 0 K, whether or not that survives to this temperature.", "The force constants were fitted to the forces in 40 randomly displaced supercells, with Born charges found by perturbation theory with PBEsol+U, on the crystal as relaxed in that, with a U of 7 eV on Cu.", "The forces are those of the antiferromagnetic state that was calculated, at 0 K. Heat that the spins carry is left out, and so is their scattering of phonons. That scattering would lower the lattice's part, above all where the spins are disordered. In our test at 300 K, MnF₂, MnO and MnTe, and NiO and Fe₂O₃ with a U, came out at 0.7 to 1.4 times their measured conductivities, but Cr₂O₃ at 3.4 times.", "The strongest bonds set the cubic forces' share, which says little of a loosely held atom.", "The carriers' medians are weighted by the heat that each mode carries, and that of the free path needn't be the product of the other two. These medians follow whichever modes still carry the heat, so more scattering can raise them.", "Branches are counted from the lowest at each wavevector.", "The phonons' mesh has 810 wavevectors, and a listed mode's share of the heat is that of all its equivalent wavevectors together. The modes nearest Γ also stand for the longer waves that the mesh misses, so their shares, and those of the lowest frequencies, depend on the mesh. The four-phonon rates are sampled at random, so the lifetime and share of a mode that is scattered mostly that way can be far off.", "Tunnelling between branches is in the conductivity, and is left out of the shares of the heat and of the medians.", "The grains' walls are taken to scatter every phonon.", "The heat capacity and the diffusivity too are the vibrations' alone.", "Wavevectors q are in the reciprocal axes of the conventional cell.", "The remaining notes are on the crystal's structure and ground state.", "r²SCAN can choose the wrong magnetic order, or give one to a crystal that really has none."], "caution": "The crystal's structure or ground state is in some doubt; see the notes after the results.", "values": {"conductivity_W_per_m_K": 3.7, "conductivity_by_axis_W_per_m_K": {"a": 3.6, "b": 3.6, "c": 3.7}, "isotopically_pure_conductivity_W_per_m_K": 3.7, "conductivity_in_100_nm_grains_W_per_m_K": 2.7, "frequency_below_which_heat_is_carried_in_100_nm_grains_cm-1": {"50%": 65, "90%": 180}, "percent_of_heat_by_the_lowest_three_branches_in_100_nm_grains": 60, "lattice_thermal_diffusivity_mm2_per_s": 1.4, "isochoric_heat_capacity_MJ_per_m3_K": 2.55, "heat_carriers": {"median_free_path_nm": 27, "median_speed_km_per_s": 2.4, "median_lifetime_ps": 9.7, "percent_of_heat_capacity_that_carries_half_the_heat": 0.87}, "frequency_below_which_heat_is_carried_cm-1": {"50%": 51, "90%": 150}, "percent_of_heat_by_frequency_cm-1": {"0 to 25": 17, "25 to 50": 33, "50 to 75": 18, "75 to 100": 8, "100 to 125": 8, "125 to 150": 5, "150 to 175": 2, "175 to 200": 2, "200 to 225": 1, "225 to 250": 2, "over 250": 3}, "percent_of_heat_by_branch": {"1": 25, "2": 25, "3": 20, "4": 1, "5": 2, "6": 5, "7 to 36": 22}, "modes_that_carry_the_most_heat": [{"branch": 1, "at": "q = (1/9, 0, 1/5)", "equivalent_wavevectors": 8, "frequency_cm-1": 23, "speed_km_per_s": 2.5, "lifetime_ps": 71, "percent_of_heat": 5.1}, {"branch": 3, "at": "q = (1/9, 0, 0)", "equivalent_wavevectors": 4, "frequency_cm-1": 31, "speed_km_per_s": 4.6, "lifetime_ps": 25, "percent_of_heat": 3.6}, {"branch": 3, "at": "q = (1/9, 0, 1/5)", "equivalent_wavevectors": 8, "frequency_cm-1": 45, "speed_km_per_s": 4.7, "lifetime_ps": 13, "percent_of_heat": 3.2}, {"branch": 3, "at": "q = (0, 0, 1/5)", "equivalent_wavevectors": 2, "frequency_cm-1": 35, "speed_km_per_s": 5.5, "lifetime_ps": 33, "percent_of_heat": 3.2}, {"branch": 2, "at": "q = (1/9, 0, 0)", "equivalent_wavevectors": 4, "frequency_cm-1": 18, "speed_km_per_s": 2.8, "lifetime_ps": 51, "percent_of_heat": 2.7}, {"branch": 1, "at": "q = (1/9, 0, 0)", "equivalent_wavevectors": 4, "frequency_cm-1": 16, "speed_km_per_s": 2.4, "lifetime_ps": 63, "percent_of_heat": 2.5}, {"branch": 2, "at": "q = (1/9, 1/9, 1/5)", "equivalent_wavevectors": 8, "frequency_cm-1": 29, "speed_km_per_s": 2.5, "lifetime_ps": 38, "percent_of_heat": 2.4}, {"branch": 2, "at": "q = (1/9, 0, 1/5)", "equivalent_wavevectors": 8, "frequency_cm-1": 24, "speed_km_per_s": 2.7, "lifetime_ps": 26, "percent_of_heat": 2.3}], "heat_capacity_weighted_anharmonic_linewidth_percent_of_frequency": 3.9, "cubic_forces_at_classical_thermal_displacements_percent_of_harmonic": 21, "four_phonon_percent_of_heat_carrying_phonons_scattering": 16, "tunnelling_percent_of_conductivity": 9}, "structure": {"cell": {"a": 5.66, "c": 10.591}, "sites": [["Sr", "4a", 0, 0, 0.25], ["Cu", "4d", 0, 0.5, 0], ["F", "16l", 0.1697, 0.6697, 0.1241]], "relaxed_in": "r²SCAN", "starting_structure": "a measured one from the Crystallography Open Database"}, "ground_state": {"method": "r²SCAN", "program": "dft", "energy_above_hull_meV_per_atom": 0, "magnetic_order": "antiferromagnetic"}, "notes_on_the_results": {"notes": ["The conductivity would be 25% higher without four-phonon scattering, and unchanged in the relaxation-time approximation.", "Our own correction for the longest sound waves, which phono3py's mesh samples poorly, gives 12% of the conductivity.", "Tunnelling isn't calculated again for the mean values without four-phonon scattering, with one isotope of each element and in grains, but is held at 0.34 W/(m K).", "By the fitted force constants, the lowest optical mode at Γ is 74 cm⁻¹, with 96% of its kinetic energy on F; and the lowest mode of the waves that double the cell, at the zone-boundary point q = (0, 0, 1), is 48 cm⁻¹, with 68% of its kinetic energy on F and 32% on Sr.", "A separate calculation of its harmonic spectrum, by frozen waves, found no imaginary mode at its own wavevectors.", "The remaining notes are on the crystal's structure and ground state.", "Learned potentials relaxed some other structures of this formula and put them higher, and DFT didn't calculate them, so one may still be lower.", "Without a U, the gap in r²SCAN of a compound with moments on an open d shell can be several times too narrow."]}, "run_times": {"this_property": ["Drawing of randomly displaced supercells: 1 s on 4 vCPUs (AMD EPYC).", "r²SCAN single point, 44 runs (spin-polarised): from 12 s (72 atoms, 2 k-points) to 73 s (120 atoms, 6 k-points) on 16 vCPUs (AMD EPYC), summing to 25 min.", "PBEsol+U single point, 5 runs (24 atoms, spin-polarised): from 7 s (16 k-points, light settings) to 24 s (128 k-points) on 4 vCPUs (AMD EPYC), summing to 71 s.", "PBEsol+U search for the lowest filling of the orbitals, 2 runs (24 atoms, 8 k-points, spin-polarised, light settings): 7 to 15 s each on 4 vCPUs (AMD EPYC).", "PBEsol+U relaxation (24 atoms, 36 k-points, spin-polarised, 5 steps): 10 s on 16 vCPUs (AMD EPYC).", "PBEsol+U single point with band energies, 2 runs (24 atoms, 128 k-points, spin-polarised): 12 s (bands at 12 k-points) and 17 s (bands at 43 k-points) on 16 vCPUs (AMD EPYC).", "PBEsol+U DFPT permittivity and Born charges with their ground state (24 atoms, 36 k-points, spin-polarised): 1.9 min on 16 vCPUs (AMD EPYC).", "phono3py and FourPhonon, phonon Boltzmann transport with three-phonon scattering and randomly sampled four-phonon processes, after a fit of force constants to given forces (12 atoms, 810 three-phonon q-points): 4.2 min on 16 vCPUs (AMD EPYC).", "Together these used 8.6 vCPU-hours."]}}